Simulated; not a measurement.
{"formula": "Ba2Au4ZnGa3", "space_group": "P-4m2", "property": "plasma frequency and Fermi velocity", "method": {"name": "r²SCAN", "program": "The DFT code and BoltzTraP2 26.3.1", "known_error": "In our tests on 28 metals, its plasma frequencies missed the measured ones by 13% in the median and were mostly too high, most of all in the magnets Fe and FeSn, at 1.7 and 2.6 times the measured."}, "notes": ["BoltzTraP2 interpolated the bands from 228 irreducible k-points. The sums over the Fermi surface are at 300 K, without spin–orbit coupling. The plasma frequency is Drude's, unscreened. All electrons are taken to have one mean free path λ, which isn't calculated. Correlations that make electrons heavier are left out."], "structure": {"cell": {"a": 4.704, "c": 10.291}, "sites": [["Ba", "2g", 0, 0.5, 0.2521], ["Au", "1a", 0, 0, 0], ["Au", "1b", 0.5, 0.5, 0], ["Au", "2g", 0, 0.5, 0.622], ["Zn", "1c", 0.5, 0.5, 0.5], ["Ga", "1d", 0, 0, 0.5], ["Ga", "2g", 0, 0.5, 0.8804]], "relaxed_in": "r²SCAN", "starting_structure": "a calculated one from the Alexandria database"}, "values": {"plasma_frequency_eV": 4.26, "rms_fermi_velocity_1e5_m_per_s": 5.21, "resistivity_times_mean_free_path_1e-16_ohm_m2": 15.7, "lowest_plasma_frequency_eV": 4.12, "highest_plasma_frequency_eV": 4.33, "resistivity_times_mean_free_path_along_best_axis_1e-16_ohm_m2": 14.1, "resistivity_times_mean_free_path_along_worst_axis_1e-16_ohm_m2": 20.3}, "ground_state": {"method": "r²SCAN", "program": "dft", "energy_above_hull_meV_per_atom": 10, "magnetic_order": "none"}, "notes_on_the_results": {"notes": ["The plasma frequency is 4.33 eV in the ab plane and 4.12 along c, with a root mean square of 4.26. On their own k-mesh, these sums have 0.58 states per eV and atom at the Fermi level.", "The resistivity times λ is 14.1 × 10⁻¹⁶ Ω m² in the ab plane and 20.3 along c, with a harmonic mean of 15.7."]}, "run_times": {"this_property": ["r²SCAN single point with band energies (10 atoms, 196 k-points, bands at 40 k-points): 29 s on 4 vCPUs (AMD EPYC).", "r²SCAN single point with band energies, 4 runs (10 atoms, 196 k-points): from 16 s (bands at 105 k-points) to 37 s (bands at 320 k-points) on 16 vCPUs (AMD EPYC), summing to 1.8 min.", "BoltzTraP2, band interpolation and Boltzmann transport, 3 runs (10 atoms, 8 bands): from 5 s (228 irreducible k-points) to 6 s (105 irreducible k-points) on 4 vCPUs (AMD EPYC), summing to 17 s.", "Together these used 32 vCPU-minutes."]}}